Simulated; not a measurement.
{"formula": "TbAu2In", "space_group": "Fm-3m", "property": "relaxed structure and formation energy", "method": {"name": "r²SCAN", "program": "our DFT code", "known_error": "On compounds of trivalent lanthanides with 4f in the core in our tests, it missed measured volumes by 1.5% and five formation enthalpies by 0.1 eV per atom on average. Its competing phases and elements may have used one too. Put on one zero, their energies agreed within 0.13 meV per atom in nine of ten, but about one magnetic run in fifty ended in another state."}, "notes": ["A learned potential took the relaxation's first steps, and DFT finished it. No distortion of lower symmetry was looked for, except any that an order of spins or orbitals brings, so the crystal may be unstable against one.", "The values with spin–orbit coupling rest on a further run, with no atom moved. All the others leave it out. The coupling's change in the states at the Fermi level is from a coarse mesh of k-points, which in our tests left it up to 0.06 per eV per atom off.", "The hull is built from a list of measured and predicted phases of these elements, in the same method. Most of those were relaxed by a learned potential and then loosely by DFT, which in a few left the potential's cell as it was.", "The states at the Fermi level are averaged over about 0.1 eV.", "The formation energy is relative to hcp Tb (taken without spin, though weak 5d moments would lower it by about 20 meV per atom), fcc Au and tetragonal In.", "Our list of phases has no other structure of this formula, so none was compared.", "Tb is calculated as trivalent, with its 4f electrons held in the core, so their moment and levels are left out. Its PAW file is pslibrary's, regenerated with an added f projector that was set by agreement with VASP.", "Holding 4f in the core leaves false steps in formation energy from one lanthanide to the next. The energy above the hull mostly cancels these steps. A frozen 4f shell overstates the lanthanides' contraction. In our r²SCAN tests against measured cells, insulators' volumes were typically 2% too large with Pr or Nd and 1 to 2% too small with Dy to Tm, against 0.5% too large with Y, La or Lu.", "Its values with spin–orbit coupling are our DFT code's without it, plus the changes that VASP finds in r²SCAN, since our DFT code can't add it with our PAW files that hold 4f electrons in the core."], "structure": {"cell": {"a": 6.953}, "sites": [["Tb", "4a", 0, 0, 0], ["Au", "8c", 0.25, 0.25, 0.25], ["In", "4b", 0.5, 0.5, 0.5]], "relaxed_in": "r²SCAN", "before_relaxation": {"source": "a measured one from the Crystallography Open Database", "space_group": "Fm-3m", "cell": {"a": 6.913}, "sites": [["Tb", "4a", 0, 0, 0], ["Au", "8c", 0.25, 0.25, 0.25], ["In", "4b", 0.5, 0.5, 0.5]]}}, "values": {"formation_energy_eV_per_atom": -0.796, "energy_above_hull_meV_per_atom": 0, "band_gap_eV": 0.0, "states_at_fermi_level_per_eV_per_atom": 0.38, "unenhanced_sommerfeld_coefficient_mJ_per_K2_per_mol_of_atoms": 0.88, "density_g_per_cm3": 13.19, "volume_Å3_per_atom": 21.01, "magnetic_order_without_4f_moments": "none", "formation_energy_with_spin_orbit_eV_per_atom": -0.793, "band_gap_with_spin_orbit_eV": 0.0, "states_at_fermi_level_with_spin_orbit_per_eV_per_atom": 0.38, "dimensions_of_bonding": 3, "is_polar": false, "nearest_neighbours_Å": {"Au–In": 3.01, "Tb–Au": 3.01}, "neighbours": {"Tb": "8 Au at 3.01 Å and 6 In at 3.48 Å", "Au": "4 In at 3.01 Å, 4 Tb at 3.01 Å and 6 Au at 3.48 Å", "In": "8 Au at 3.01 Å and 6 Tb at 3.48 Å"}, "lowest_mixture_of_other_formulas": [{"formula": "Tb4Au10In3", "space_group": "Cmce", "share_of_atoms": 0.654, "formation_energy_eV_per_atom": -0.777, "structure_is_by_analogy": true}, {"formula": "TbAuIn", "space_group": "P-62m", "share_of_atoms": 0.288, "formation_energy_eV_per_atom": -0.877, "structure_is_from": "the Materials Project"}, {"formula": "AuIn2", "space_group": "Fm-3m", "share_of_atoms": 0.058, "formation_energy_eV_per_atom": -0.312, "structure_is_from": "the Materials Project"}], "energy_above_that_mixture_meV_per_atom": -17}, "measured": ["Measured at an unlisted temperature: a = 6.913 Å (Besnus et al., Journal of the Less Common Metals, 1986; COD 1510429). The relaxed volume is 1.8% larger.", "Measured: volume 20.65 Å³/atom (diffraction)."], "notes_on_the_results": {"notes": ["The relaxed crystal is itself among the listed phases, one from the Materials Project, and the Materials Project or the COD lists a sample in its space group.", "No lower state came from starting with parallel or opposed spins."]}, "run_times": {"relaxation_and_ground_state": ["Our DFT code, r²SCAN single point, 9 runs: from 5 s (4 atoms, 7×7×7 k-mesh, light settings) to 16 s (8 atoms, 256 k-points, spin-polarised, light settings) on 4 vCPUs (AMD EPYC), summing to 67 s.", "Our DFT code, r²SCAN relaxation, 2 runs (4 atoms, 4 steps): 8 s (432 k-points) and 14 s (14×14×14 k-mesh) on 4 vCPUs (AMD EPYC).", "Our DFT code, r²SCAN single point with band energies (4 atoms, 8×8×8 k-mesh, bands at 108 k-points): 7 s on 4 vCPUs (AMD EPYC)."]}}